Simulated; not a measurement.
{"formula": "Sc6AuSb2", "space_group": "P-62m", "property": "Mössbauer parameters", "of": {"nucleus": "197Au"}, "method": {"name": "r²SCAN", "program": "dft", "known_error": "Those of linear gold(I) were 11 to 38% too small, and those of square-planar gold(III) up to 1.9 mm/s off, most of all where the measured one is near zero. These runs use the DFT code's usual PAW data, as the ground state did."}, "notes": ["The hyperfine field rests on the calculated magnetic order, leaves out its orbital and dipolar parts, which can be as large, and isn't given as a value. It has hardly been tested at this nucleus, and may be several times off.", "Spin–orbit coupling is left out, which can move the gradients at and beside Au and Sb. In our tests it moved some heavy elements' by next to nothing, and Bi's in Bi₂Se₃ by over half.", "The gradients are those of the magnetic state, whose order, uneven filling of the orbitals or slight distortion can give a site a gradient or an asymmetry that the structure's symmetry forbids.", "The line was fitted to shifts from −1.47 to +2.45 mm/s, so one outside that range may be further off.", "The remaining notes are on the crystal's structure and ground state.", "r²SCAN can give a metal moments that are too large, or that the real one lacks, and can choose the wrong order."], "structure": {"cell": {"a": 7.715, "c": 4.015}, "sites": [["Sc", "3f", 0.4037, 0, 0], ["Sc", "3g", 0.7542, 0, 0.5], ["Au", "1a", 0, 0, 0], ["Sb", "2d", "1/3", "2/3", 0.5]], "relaxed_in": "r²SCAN", "starting_structure": "a calculated one from the Alexandria database"}, "values": {"sites": {"Au": {"isomer_shift_mm_per_s": null, "quadrupole_splitting_mm_per_s": 1.25, "Vzz_1e21_V_per_m2": 11.8, "asymmetry": 0, "Vzz_axis": "along c", "contact_hyperfine_field_T": null}}}, "ground_state": {"method": "r²SCAN", "program": "dft", "energy_above_hull_meV_per_atom": 35, "magnetic_order": "ferromagnetic"}, "notes_on_the_results": {"notes": ["The parameters are for atoms at rest. Velocities are for the γ ray of 77.3 keV. The splitting has the sign of eQVzz, for the ground level's tabulated quadrupole moment Q of +547 mb (Stone, IAEA, INDC(NDS)-0833, 2021).", "At Au the isomer shift comes out as +6.85 mm/s.", "At Au the calculation gives a contact hyperfine field of −35.2 T, counted as positive along the crystal's net spin moment.", "By Löwdin's projections in the DFT code, Au's d orbitals hold 9.48 electrons, and dxy + dx²−y² − (dxz + dyz)/2 − dz² is +0.04, with z along the axis of Vzz. These counts move charge from anions to cations, so they compare only between sites with like neighbours, and to about 0.03 electron. A positive imbalance makes Vzz more positive, but uneven p orbitals, which aren't counted, often outweigh it.", "The isomer shift is against a source in Pt, from the density at the nucleus by a straight line that is fitted to the measured shifts of 12 sites. It misses those by nearly a fifth of their range, so the shift isn't given as a value."]}, "run_times": {"this_property": ["r²SCAN single point with electric field gradients (9 atoms, 2,420 k-points, spin-polarised): 2.7 min on 16 vCPUs (Intel Xeon).", "r²SCAN single point with electric field gradients on a coarser k-mesh as a check (9 atoms, 1,296 k-points, spin-polarised): 4.1 min on 4 vCPUs (Intel Xeon).", "r²SCAN single point (9 atoms, 576 k-points, spin-polarised): 2.7 min on 4 vCPUs (AMD EPYC).", "Together these used 70 vCPU-minutes."]}}